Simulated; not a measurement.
{"material": "amorphous Dy₀.₇La₀.₃O₁.₅ on 4H-SiC", "family": "amorphous insulators on GaN and silicon carbide", "design": {"channel": "4H-SiC", "host": "Dy", "guest": "La", "share": 0.3, "nitrogen": 0}, "what": "one cell of amorphous Dy₀.₇La₀.₃O₁.₅", "formula": "Dy28La12O60", "method": "Quenched from the melt with the learned potential PET-MAD, which also gave the vibrations, and relaxed with its cell in r²SCAN (our DFT code). The gap with vibrations is from one snapshot, so its difference from the gap at rest is noisy. A gap is at Γ. It passes over one filled level for every 20 anions, and up to as many empty ones that are spread over fewer than ten atoms. The optical permittivity is from r²SCAN in VASP.", "check_against_measurements": {"summary": "Barriers for holes were compared with 18 photoemission values from three groups, mostly of simple oxides on GaN. A change of insulator within one group's values was 0.63 eV off, against 1.03 eV for predicting no change, but among the metal oxides alone it was hardly better than predicting no change. Barriers for electrons failed the same check (1.6 eV off, no better than no change), and oxynitrides, the interface's own dipole and the other properties are unchecked.", "properties": {"barrier for holes": {"bar": "missed, with an error in a change of 0.63 eV, where 0.5 was allowed and predicting no change gives 1.03", "least_change_taken_as_resolved": "0.65 eV"}}, "failed": {"barrier for electrons": "an error in a change of 1.63 eV, against a bar of 0.50 and 1.60 for predicting no change"}}, "known_limit": "Against 12 measured cases on GaN and SiC, ten of this method's conduction edges were within about 0.8 eV, as often high as low. MgO's was about 3 eV too low, and that of an oxide of Al and Ti 1.5 eV too high. So a change in the barrier for electrons between insulators was no better than predicting none. Where our DFT code holds a lanthanide's 4f shell in the core, it uses pslibrary's PAW files with an added f projector. That projector was set by agreement with VASP, so a repeat in VASP isn't wholly independent.", "caveats": ["The learned potential treated Dy as Y. DFT has Dy with its 4f shell in the core, so the edges leave out any 4f levels.", "By our own rule, a cell is partly crystallised if its cations' strongest Bragg peak is over half a perfect crystal's. Glassy ones have 0.15 to 0.4 of it, and some lie between.", "The hybrid's gaps of these glasses can miss those of real films by about 2 eV either way. Silica's is 9.9 eV against a measured 8.9 (Afanas'ev and Stesmans, 2000), and MgO's barriers on GaN are 2.3 eV for holes and 0.1 for electrons, against a measured 1.2 and 2.8 (Supardan and colleagues, 2019)."], "quench_ps": 13.8, "partly_crystallised": true, "density_g_cm3": 7.442, "optical_permittivity_zz": 3.893, "gap_ev": {"r2scan": 3.77, "hse06": 4.75, "dielectric_dependent_pbe0": 5.542, "dielectric_dependent_pbe0_with_vibrations": 5.4}, "cations": {"Dy": {"anions_around": 6.036, "median_bond_angstrom": 2.282}, "La": {"anions_around": 6.583, "median_bond_angstrom": 2.465}}, "largest_force_left_ev_angstrom": 0.017, "structure_from_learned_potential": {"lattice_angstrom": [[11.795, 0.0, 0.0], [0.0, 11.795, 0.0], [0.0, 0.0, 11.795]], "sites_fractional": [["O", 0.1127, 0.5044, 0.094], ["Dy", 0.8325, 0.1473, 0.6402], ["Dy", 0.1572, 0.104, 0.6159], ["O", 0.8183, 0.078, 0.2982], ["Dy", 0.644, 0.3552, 0.5215], ["O", 0.4789, 0.4736, 0.4567], ["La", 0.8416, 0.2558, 0.9838], ["Dy", 0.3658, 0.011, 0.8033], ["O", 0.6583, 0.3528, 0.3379], ["La", 0.5977, 0.4817, 0.9558], ["Dy", 0.8122, 0.7517, 0.8818], ["O", 0.3607, 0.8368, 0.8487], ["O", 0.0298, 0.3254, 0.9645], ["O", 0.7116, 0.989, 0.6042], ["O", 0.8554, 0.6632, 0.2809], ["Dy", 0.8465, 0.9882, 0.1312], ["O", 0.2816, 0.1967, 0.5156], ["O", 0.6775, 0.7722, 0.4599], ["Dy", 0.4329, 0.5889, 0.7227], ["O", 0.235, 0.1937, 0.0654], ["O", 0.6704, 0.6664, 0.0087], ["Dy", 0.5495, 0.0914, 0.5576], ["O", 0.8998, 0.8658, 0.4567], ["O", 0.6197, 0.5774, 0.2771], ["O", 0.2575, 0.6879, 0.6719], ["O", 0.5852, 0.4661, 0.7459], ["O", 0.3845, 0.7452, 0.3957], ["O", 0.8013, 0.4481, 0.897], ["O", 0.9752, 0.0986, 0.0276], ["Dy", 0.6561, 0.0276, 0.906], ["La", 0.1733, 0.7924, 0.8452], ["La", 0.4957, 0.786, 0.9699], ["O", 0.1434, 0.7414, 0.3069], ["O", 0.1442, 0.4349, 0.529], ["O", 0.7043, 0.1802, 0.4944], ["O", 0.108, 0.1283, 0.2667], ["La", 0.3271, 0.8391, 0.5626], ["O", 0.9263, 0.6527, 0.9919], ["Dy", 0.9568, 0.9981, 0.8666], ["La", 0.4446, 0.2016, 0.0355], ["O", 0.5399, 0.0029, 0.3972], ["O", 0.4884, 0.1562, 0.2216], ["O", 0.2991, 0.3283, 0.3064], ["Dy", 0.5079, 0.9605, 0.2105], ["Dy", 0.7327, 0.9534, 0.4106], ["O", 0.6372, 0.8509, 0.8377], ["La", 0.0336, 0.6889, 0.151], ["Dy", 0.1377, 0.1914, 0.8964], ["Dy", 0.6765, 0.2035, 0.2312], ["O", 0.5, 0.7802, 0.1718], ["Dy", 0.4267, 0.3013, 0.7617], ["La", 0.0648, 0.9038, 0.3642], ["O", 0.1592, 0.9976, 0.9237], ["Dy", 0.6864, 0.7194, 0.1865], ["O", 0.4964, 0.9926, 0.0176], ["O", 0.9804, 0.1897, 0.52], ["Dy", 0.6335, 0.8272, 0.6568], ["La", 0.1394, 0.3376, 0.1823], ["O", 0.713, 0.1162, 0.0653], ["O", 0.9752, 0.826, 0.814], ["O", 0.1611, 0.57, 0.8624], ["O", 0.3649, 0.5593, 0.1705], ["Dy", 0.1518, 0.0163, 0.1072], ["Dy", 0.3177, 0.3731, 0.4997], ["O", 0.8094, 0.5035, 0.492], ["O", 0.8018, 0.3292, 0.6408], ["Dy", 0.3161, 0.7416, 0.2247], ["O", 0.8001, 0.1164, 0.8256], ["Dy", 0.2848, 0.5491, 0.0036], ["Dy", 0.1608, 0.5353, 0.6808], ["La", 0.4801, 0.4269, 0.2531], ["Dy", 0.9678, 0.3856, 0.5381], ["Dy", 0.9973, 0.5005, 0.9166], ["Dy", 0.782, 0.497, 0.7183], ["O", 0.698, 0.901, 0.2234], ["O", 0.2228, 0.9512, 0.6959], ["O", 0.846, 0.288, 0.1849], ["O", 0.2052, 0.985, 0.4658], ["Dy", 0.9511, 0.1947, 0.3351], ["O", 0.0123, 0.8993, 0.1678], ["O", 0.4983, 0.7105, 0.6083], ["Dy", 0.8364, 0.695, 0.4829], ["O", 0.976, 0.4942, 0.712], ["O", 0.9823, 0.3769, 0.3479], ["O", 0.224, 0.727, 0.0497], ["O", 0.327, 0.4435, 0.6816], ["Dy", 0.5305, 0.6532, 0.4311], ["O", 0.3048, 0.9512, 0.2134], ["O", 0.4698, 0.9554, 0.6555], ["O", 0.4946, 0.2678, 0.5891], ["O", 0.2752, 0.1844, 0.7713], ["La", 0.8094, 0.4655, 0.2831], ["O", 0.5118, 0.1478, 0.8396], ["O", 0.4061, 0.3748, 0.9393], ["La", 0.3051, 0.1188, 0.3418], ["O", 0.0233, 0.1313, 0.7505], ["O", 0.4402, 0.6059, 0.9052], ["O", 0.7717, 0.6884, 0.6883], ["O", 0.8115, 0.9146, 0.968], ["O", 0.5967, 0.3403, 0.0988]]}, "structure_after_r2scan": {"lattice_angstrom": [[11.337, 0.418, 0.209], [0.418, 12.18, -0.202], [0.209, -0.202, 11.619]], "sites_fractional": [["O", 0.1117, 0.5104, 0.1007], ["Dy", 0.8324, 0.1559, 0.6481], ["Dy", 0.1566, 0.1127, 0.6177], ["O", 0.8401, 0.0507, 0.3112], ["Dy", 0.6323, 0.3627, 0.5402], ["O", 0.4714, 0.4943, 0.4867], ["La", 0.812, 0.2542, 0.004], ["Dy", 0.3565, 0.0133, 0.8112], ["O", 0.6393, 0.3557, 0.3486], ["La", 0.5827, 0.4854, 0.9487], ["Dy", 0.8172, 0.7567, 0.8738], ["O", 0.3699, 0.8373, 0.813], ["O", 0.0098, 0.3296, 0.9965], ["O", 0.7171, 0.9919, 0.5967], ["O", 0.8707, 0.6382, 0.2883], ["Dy", 0.853, 0.9856, 0.1285], ["O", 0.2671, 0.2157, 0.5135], ["O", 0.6919, 0.7645, 0.4644], ["Dy", 0.4302, 0.5784, 0.6918], ["O", 0.2337, 0.1882, 0.0651], ["O", 0.6615, 0.6614, 0.9776], ["Dy", 0.5561, 0.0947, 0.5544], ["O", 0.92, 0.8419, 0.4557], ["O", 0.6303, 0.5757, 0.2612], ["O", 0.2494, 0.6855, 0.6662], ["O", 0.5868, 0.4623, 0.7291], ["O", 0.4048, 0.7526, 0.3913], ["O", 0.791, 0.4424, 0.9065], ["O", 0.9683, 0.0993, 0.0196], ["Dy", 0.6511, 0.0226, 0.907], ["La", 0.1814, 0.7861, 0.8482], ["La", 0.4881, 0.7782, 0.9522], ["O", 0.1602, 0.7498, 0.3067], ["O", 0.1313, 0.4594, 0.5227], ["O", 0.7086, 0.1914, 0.488], ["O", 0.1134, 0.1201, 0.265], ["La", 0.3264, 0.8408, 0.5719], ["O", 0.8959, 0.6581, 0.0207], ["Dy", 0.9599, 0.9971, 0.8574], ["La", 0.4475, 0.209, 0.0385], ["O", 0.5709, 0.026, 0.3771], ["O", 0.4799, 0.1662, 0.2272], ["O", 0.2999, 0.3476, 0.3009], ["Dy", 0.5323, 0.9659, 0.1862], ["Dy", 0.7497, 0.9267, 0.4044], ["O", 0.6426, 0.8539, 0.8345], ["La", 0.0374, 0.694, 0.1641], ["Dy", 0.1162, 0.1896, 0.9113], ["Dy", 0.6661, 0.1828, 0.2858], ["O", 0.5231, 0.7902, 0.1535], ["Dy", 0.3995, 0.2965, 0.7652], ["La", 0.0759, 0.9134, 0.3649], ["O", 0.1688, 0.9997, 0.9202], ["Dy", 0.7087, 0.7034, 0.1584], ["O", 0.4755, 0.9908, 0.0002], ["O", 0.9858, 0.1885, 0.5259], ["Dy", 0.6338, 0.8327, 0.6519], ["La", 0.1336, 0.3424, 0.1854], ["O", 0.6811, 0.0914, 0.0915], ["O", 0.9838, 0.8218, 0.8101], ["O", 0.1371, 0.5824, 0.8738], ["O", 0.3941, 0.5729, 0.1465], ["Dy", 0.1711, 0.0098, 0.1064], ["Dy", 0.3094, 0.3824, 0.4968], ["O", 0.8088, 0.4981, 0.4997], ["O", 0.8003, 0.3313, 0.6467], ["Dy", 0.3389, 0.752, 0.2185], ["O", 0.7881, 0.121, 0.8343], ["Dy", 0.2815, 0.5495, 0.9968], ["Dy", 0.1435, 0.5464, 0.6874], ["La", 0.4803, 0.4338, 0.2461], ["Dy", 0.9699, 0.3781, 0.5415], ["Dy", 0.9803, 0.499, 0.9382], ["Dy", 0.7793, 0.5006, 0.7239], ["O", 0.7272, 0.8758, 0.2152], ["O", 0.2101, 0.9595, 0.6964], ["O", 0.8281, 0.2602, 0.2071], ["O", 0.218, 0.994, 0.4656], ["Dy", 0.9491, 0.185, 0.3408], ["O", 0.029, 0.9008, 0.1611], ["O", 0.5062, 0.7143, 0.6105], ["Dy", 0.8586, 0.6806, 0.4862], ["O", 0.9725, 0.4782, 0.7297], ["O", 0.9861, 0.3603, 0.3477], ["O", 0.2396, 0.7355, 0.0454], ["O", 0.3064, 0.4423, 0.6867], ["Dy", 0.5485, 0.6516, 0.4315], ["O", 0.3229, 0.9506, 0.2125], ["O", 0.4701, 0.9642, 0.6434], ["O", 0.4853, 0.2688, 0.5914], ["O", 0.258, 0.185, 0.7736], ["La", 0.8045, 0.4536, 0.2911], ["O", 0.503, 0.1505, 0.8386], ["O", 0.3861, 0.3791, 0.9443], ["La", 0.3081, 0.1228, 0.3413], ["O", 0.0098, 0.1371, 0.7539], ["O", 0.4236, 0.6059, 0.8788], ["O", 0.7854, 0.6861, 0.6865], ["O", 0.8159, 0.9195, 0.9592], ["O", 0.6005, 0.3434, 0.0829]]}, "run_times": ["r²SCAN and HSE06 on the channel's crystal in our DFT code (8 atoms): 8 s on 16 vCPUs (Intel Xeon).", "melt, quench and vibrations of the glass with PET-MAD, 6 runs (100 atoms): 828 to 2,396 s each on 4 vCPUs (AMD EPYC, Intel Xeon).", "r²SCAN relaxation of the glass in our DFT code, 6 runs (100 atoms): 415 to 586 s each on 16 vCPUs (AMD EPYC, Intel Xeon).", "levels of the glass in our DFT code, once with HSE06 and twice with dielectric-dependent PBE0, 6 runs (100 atoms): 268 to 704 s each on 16 vCPUs (AMD EPYC, Intel Xeon).", "melt and quench of the insulator on the channel with PET-MAD, 10 runs (270 atoms): 791 to 1,910 s each on 16 vCPUs (AMD EPYC, Intel Xeon).", "r²SCAN relaxation of the stack in our DFT code, 10 runs (366 atoms): 298 to 486 s each on 16 vCPUs (AMD EPYC, Intel Xeon)."]}